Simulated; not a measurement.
{"series": "Exchange of EtCp in Y(EtCp)3 with a co-reactant, in the gas", "what_changes": "the co-reactant", "about": "These values are gathered from the members' own records, and the series may have further members that aren't given here. A pair of members is compared in the methods that have both. The methods disagree on it if two put it in opposite orders, each by more than any stated margin, and it's otherwise too close to tell if one is within that margin. Signs are counted likewise. A percentage is null where the mean size is within the margin. Agreement between methods doesn't show that they're right.", "quantities": [{"quantity": "the reaction's enthalpy at 298 K, in kJ/mol", "methods_and_checks": ["Single points, in Gaussian bases, on PBE0-D3(BJ) structures, with shared vibrational and spin–orbit terms. CCSD(T) is in a triple-zeta basis, with MP2's correction to quadruple zeta. A member may never have been made. The check that follows covers only the members that are marked as within it. On 30 measured exchange enthalpies (nearly all the mean, per ligand, of replacing all of a centre's halides, methyls or hydrides with HF or water), ωB97M-V is off by a mean of 5 kJ/mol (11%), and passes the marks that were set beforehand."], "members": [{"member": "HF, which leaves F on the centre and gives H–EtCp", "ωB97M-V": -47.4, "PBE0-D3(BJ)": -47.5, "r²SCAN-D4": -59.3, "ωB97M(2)": -42.9}, {"member": "NH3, which leaves NH2 on the centre and gives H–EtCp", "ωB97M-V": 89.2, "PBE0-D3(BJ)": 85.3, "r²SCAN-D4": 79.0, "ωB97M(2)": 90.7}, {"member": "H2O, which leaves OH on the centre and gives H–EtCp", "ωB97M-V": 17.2, "PBE0-D3(BJ)": 18.0, "r²SCAN-D4": 9.1, "ωB97M(2)": 21.2}], "agreement": {"margin": 4.0, "all methods": {"on_each_member's_sign": {"agree": 3, "disagree": 0}, "on_each_pair's_order": {"agree": 3, "disagree": 0}}, "PBE0-D3(BJ) against ωB97M-V": {"on_each_member's_sign": {"agree": 3, "disagree": 0}, "on_each_pair's_order": {"agree": 3, "disagree": 0}, "mean_difference": -1.07, "mean_absolute_difference_as_percent_of_the_mean_size": 3.1, "mean_absolute_difference_in_changes_between_members_as_percent_of_their_mean_size": 3.4}, "r²SCAN-D4 against ωB97M-V": {"on_each_member's_sign": {"agree": 3, "disagree": 0}, "on_each_pair's_order": {"agree": 3, "disagree": 0}, "mean_difference": -10.1, "mean_absolute_difference_as_percent_of_the_mean_size": 19.6, "mean_absolute_difference_in_changes_between_members_as_percent_of_their_mean_size": 2.8}, "ωB97M(2) against ωB97M-V": {"on_each_member's_sign": {"agree": 3, "disagree": 0}, "on_each_pair's_order": {"agree": 3, "disagree": 0}, "mean_difference": 3.33, "mean_absolute_difference_as_percent_of_the_mean_size": 6.5, "mean_absolute_difference_in_changes_between_members_as_percent_of_their_mean_size": 2.2}}}, {"quantity": "the saddle point's enthalpy over the separate reactants at 298 K, in kJ/mol", "methods_and_checks": ["Single points, in Gaussian bases, on PBE0-D3(BJ) structures, with shared vibrational and spin–orbit terms. CCSD(T) is in a triple-zeta basis, with MP2's correction to quadruple zeta. A member may never have been made. The check that follows covers only the members that are marked as within it. A check on 9 measured activation energies (of β-hydride elimination from alkyls of B, Al and Ga, and of the decay of SiH4, Si2H6 and GeH4) missed its marks, as only 5 gave a saddle in PBE0. With ωB97M-V added for such saddles, 9 of the same cases give one, and ωB97M-V is off by a mean of 10 kJ/mol (6.3%), and most on Si2H6, whose saddle lies under its products. Its changes between like molecules are 83% off, and too few are clear for a verdict. Any complex of the two reactants isn't calculated here. Where a Lewis acid meets a base such as NH3 or H2O, the barrier from their complex can be higher by 100 kJ/mol or more."], "members": [{"member": "HF, which leaves F on the centre and gives H–EtCp", "note": "The saddle lies below the separate reactants, which first bind to each other.", "ωB97M-V": -29.6, "PBE0-D3(BJ)": -35.4, "r²SCAN-D4": -48.6, "ωB97M(2)": -22.8}, {"member": "NH3, which leaves NH2 on the centre and gives H–EtCp", "note": "In enthalpy the saddle lies below the separate products, so parting those takes more than this barrier.", "ωB97M-V": 61.1, "PBE0-D3(BJ)": 47.5, "r²SCAN-D4": 38.2, "ωB97M(2)": 64.8}, {"member": "H2O, which leaves OH on the centre and gives H–EtCp", "note": "In enthalpy the saddle lies below the separate products, so parting those takes more than this barrier.", "ωB97M-V": 6.3, "PBE0-D3(BJ)": -2.0, "r²SCAN-D4": -16.5, "ωB97M(2)": 10.3}], "agreement": {"margin": 4.0, "all methods": {"on_each_member's_sign": {"agree": 2, "disagree": 1}, "on_each_pair's_order": {"agree": 3, "disagree": 0}}, "PBE0-D3(BJ) against ωB97M-V": {"on_each_member's_sign": {"agree": 2, "disagree": 0, "too_close_to_tell": 1}, "on_each_pair's_order": {"agree": 3, "disagree": 0}, "mean_difference": -9.23, "mean_absolute_difference_as_percent_of_the_mean_size": 28.6, "mean_absolute_difference_in_changes_between_members_as_percent_of_their_mean_size": 8.6}, "r²SCAN-D4 against ωB97M-V": {"on_each_member's_sign": {"agree": 2, "disagree": 1}, "on_each_pair's_order": {"agree": 3, "disagree": 0}, "mean_difference": -21.6, "mean_absolute_difference_as_percent_of_the_mean_size": 66.7, "mean_absolute_difference_in_changes_between_members_as_percent_of_their_mean_size": 4.3}, "ωB97M(2) against ωB97M-V": {"on_each_member's_sign": {"agree": 3, "disagree": 0}, "on_each_pair's_order": {"agree": 3, "disagree": 0}, "mean_difference": 4.83, "mean_absolute_difference_as_percent_of_the_mean_size": 14.9, "mean_absolute_difference_in_changes_between_members_as_percent_of_their_mean_size": 3.4}}}]}